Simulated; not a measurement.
{"title": "Zn dissolved in Zr", "series": ["Guests in Zr, between the sites", "Guests in Zr, on the host's site", "Zn in elemental metals, between the sites", "Zn in elemental metals, on the host's site"], "method": "Plane-wave PAW DFT in our DFT code, in a neutral periodic cell of the ideal crystal, of fixed size, at 0 K, with no zero-point energy or spin–orbit coupling. The learned potential PET-MAD-S 1.6 proposed starting structures, and gives none of the values. r²SCAN relaxed them with quicker settings: a 2×2×2 k-mesh, a smearing of 0.2 eV, coarser grids, larger cores for a host's late metals, and plane waves that fade out around 390 eV. r²SCAN's energies are single points at those structures, on a 5×5×4 mesh (interpolated from a coarser one) with that cutoff at 390 eV and a search for lower electronic and magnetic states, and are extrapolated from a smearing of 0.1 eV to none. PBEsol, RPBE and optB86b-vdW gave single points on the coarse mesh, with spin only where r²SCAN has moments and with those structures stretched to each one's own lattice, and take r²SCAN's correction for the mesh.", "definitions": "A solution energy is that of putting one guest atom in the crystal, and is positive where that costs energy. The guest comes from hexagonal close-packed Zn. A removed host atom joins the host. A relaxation volume is by how much the defect would swell the crystal at a fixed shape (which the bulk modulus also assumes), from the cell's pressure. The strain energy is roughly what that swelling would take off the solution energy, and hasn't been taken off. A route's highest saddle includes the making of any vacancy, and so is its activation energy in equilibrium, along its easiest direction. Routes and sites that aren't listed aren't compared, and may be lower.", "known_errors": "These solution energies haven't been checked against measurements. Fast diffusers' activation energies in Ti and Zr were on average 24% off the measured ones. That misses our mark for the values. In metals, solutes' activation energies by vacancies were on average 6% off the measured ones, and their differences 74%. That misses our mark for the differences. In tests, a final mesh 1.6 times as dense moved 9 solution energies by 0.03 eV on average (0.9% of their size, and 0.06 eV at most). Cells of twice the size moved 15 solution energies by 0.05 eV on average (1.4% of their size, and 0.19 eV at most). VASP in our DFT code's place moved 9 solution energies by 0.01 eV on average (0.3% of their size, and 0.03 eV at most).", "doubts": ["Some of these results are doubtful; see the notes after them."], "host": {"name": "Zr", "structure": "hexagonal close-packed", "space_group": "P6_3/mmc (194)", "r²SCAN lattice constants, Å": [3.245, 3.245, 5.155], "r²SCAN bulk modulus, GPa": 95, "supercell": "96 sites, at least 12.98 Å from their images"}, "sites": {"on the Zr site": {"solution energy, eV": {"r²SCAN": -0.15, "PBEsol": -0.22, "RPBE": -0.16, "optB86b-vdW": -0.22}, "agreement": "r²SCAN, PBEsol, RPBE and optB86b-vdW put it from -0.22 to -0.15 eV, a spread of 47% of r²SCAN's value.", "in r²SCAN": {"guest's nearest atoms' distances, Å": {"Zr": [3.11, 3.12, 3.12, 3.12, 3.12, 3.12, 3.19, 3.19, 3.19, 3.19, 3.19, 3.2]}, "guest's moment, μB": 0.0, "relaxation volume, Å³": -10.5, "those distances in the perfect crystal, Å": {"Zr": [3.19, 3.19, 3.19, 3.19, 3.19, 3.19, 3.24, 3.24, 3.24, 3.24, 3.24, 3.24]}, "guest's distance from the site, Å": 0.0, "largest move of a host atom, Å": 0.07, "strain energy of the fixed cell, eV": 0.01, "atoms around the guest (x y z from it, Å)": "Zr 0.00 1.83 2.52; Zr -1.58 -0.92 2.52; Zr 0.00 1.83 -2.52; Zr -1.58 -0.91 -2.52; Zr 1.59 -0.92 2.52; Zr 1.58 -0.92 -2.52; Zr -1.56 -2.78 0.00; Zr 3.19 0.04 0.00; Zr 1.63 2.74 0.00; Zr -1.63 2.75 0.00; Zr 1.56 -2.79 0.00; Zr -3.20 0.04 0.00"}}, "added, as an interstitial": {"solution energy, eV": {"r²SCAN": 1.66, "PBEsol": 1.67, "RPBE": 1.75, "optB86b-vdW": 1.68}, "agreement": "r²SCAN, PBEsol, RPBE and optB86b-vdW put it from 1.66 to 1.75 eV, a spread of 5% of r²SCAN's value.", "in r²SCAN": {"form": "The guest lies off the sites, 1.88 Å from the nearest.", "guest's nearest atoms' distances, Å": {"Zr": [2.52, 2.52, 2.62, 2.62, 2.8, 2.8, 3.18, 3.19]}, "guest's moment, μB": 0.0, "relaxation volume, Å³": 18.6, "atoms around the guest (x y z from it, Å)": "Zr 0.53 -1.73 1.75; Zr -1.75 -0.41 -1.76; Zr -1.34 1.70 1.47; Zr 2.14 -0.32 -1.48; Zr 1.95 1.52 1.32; Zr 0.35 2.44 -1.33; Zr -2.71 -1.25 1.12; Zr 0.28 -2.98 -1.13", "strain energy of the fixed cell, eV": 0.05}}}, "compared": {"lowest of these sites": {"r²SCAN": "Zr site", "PBEsol": "Zr site", "RPBE": "Zr site", "optB86b-vdW": "Zr site"}, "each route's highest saddle over the guest on its lowest site, eV": {"as an interstitial": {"r²SCAN": 2.07, "PBEsol": 2.09, "RPBE": 2.2, "optB86b-vdW": 2.14}, "by vacancies": {"r²SCAN": 3.15, "PBEsol": 3.03, "RPBE": 2.78, "optB86b-vdW": 2.96}}, "lowest of these routes": {"r²SCAN": "as an interstitial", "PBEsol": "as an interstitial", "RPBE": "as an interstitial", "optB86b-vdW": "as an interstitial"}}, "notes_on_the_results": {"doubts": ["The route as an interstitial has doubts, which its own record lists."]}, "run_times": ["r²SCAN relaxation of the perfect supercell, in our DFT code (96 atoms): 91 s on 16 vCPUs (AMD EPYC).", "r²SCAN single points at the full cutoff, on the fine mesh with a search for lower electronic states, and on the coarse mesh, in our DFT code (96 atoms): 557 s on 16 vCPUs (AMD EPYC).", "single points in PBEsol, RPBE, optB86b-vdW, in our DFT code, 3 runs (96 to 97 atoms): 146 to 708 s each on 8 vCPUs (AMD EPYC).", "relaxations of a reference crystal or molecule in each functional, in our DFT code, 4 runs (2 atoms): 5 to 13 s each on 8 vCPUs (AMD EPYC).", "a search for single sites' forms with the learned potential PET-MAD-S 1.6, which only proposes structures (96 atoms): 69 s on 4 vCPUs (AMD EPYC).", "r²SCAN relaxations of one site, in our DFT code (96 atoms): 117 s on 8 vCPUs (AMD EPYC).", "r²SCAN single points at the full cutoff, on the fine mesh with a search for lower electronic states, and on the coarse mesh, in our DFT code, 4 runs (96 to 97 atoms): 32 to 39 s each on one H100.", "a search for forms and paths with the learned potential PET-MAD-S 1.6, which only proposes structures (97 atoms): 420 s on 8 vCPUs (Intel Xeon).", "a stretch of the search for the lowest path, which is many r²SCAN relaxations and elastic bands, in our DFT code, 9 runs (97 atoms): 3 to 5,847 s each on 16 vCPUs (AMD EPYC)."]}